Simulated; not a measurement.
{"formula": "Cs2AgNpI6", "space_group": "P-3m1", "property": "band gap", "method": {"name": "HSE06, without phonons or spin–orbit coupling", "program": "dft", "known_error": "We have no test on such magnets, and in our tests on four magnetic dioxides of actinides HSE06 missed the measured gap by 0.3 eV on average."}, "notes": ["The least direct gap is taken within one spin.", "Spin–orbit coupling, which is left out, splits a partly filled f shell, and may change this gap markedly.", "The remaining notes are on the crystal's structure and ground state.", "A partly filled 5f shell has several states in r²SCAN, and a calculation can end in one that is up to 0.1 eV per atom above the lowest, with another gap and another ranking of the magnetic orders.", "The ground state's moments on neptunium are the spins alone, without the orbital moments that spin–orbit coupling brings. The real moments on neptunium, and their order, may be quite different, or they may vanish.", "r²SCAN puts the filled 5f levels of neptunium too high and the empty ones too low, so the real gap may be much wider than r²SCAN's, as it was by 1.5 to 2 eV in our tests of three dioxides.", "r²SCAN+rVV10 can choose the wrong magnetic order, or give one to a crystal that really has none."], "caution": "The crystal's structure or ground state is in some doubt; see the notes after the results.", "values": {"band_gap_eV": 3.15, "gap_type": "indirect", "valence_top_at": "K", "conduction_bottom_at": "Γ", "least_direct_gap_eV": 3.24, "least_direct_gap_at": "Γ", "band_gap_with_spin_orbit_eV": null}, "structure": {"cell": {"a": 8.384, "c": 7.048}, "sites": [["Cs", "2d", "1/3", "2/3", 0.2514], ["Ag", "1a", 0, 0, 0], ["Np", "1b", 0, 0, 0.5], ["I", "6i", 0.1731, 0.8269, 0.756]], "relaxed_in": "r²SCAN+rVV10", "starting_structure": "a calculated one from the Alexandria database"}, "ground_state": {"method": "r²SCAN+rVV10", "program": "dft", "energy_above_hull_meV_per_atom": 0, "band_gap_eV": 1.85, "band_gap_with_spin_orbit_eV": 1.79, "magnetic_order": "ferromagnetic", "kind_of_order_is_decided_in_this_method": false}, "notes_on_the_results": {"notes": ["Both edges belong to the majority spin.", "HSE06 with spin–orbit coupling isn't set up here for magnets. The change that the coupling makes in r²SCAN+rVV10 would leave a gap of 3.09 eV, but what it does to this partly filled shell there needn't hold in HSE06.", "The remaining notes are on the crystal's structure and ground state.", "The magnetic order is undecided, since the lowest states are too close to rank with confidence. The spins lie 7.0 Å or more apart and hardly couple, so they would be paramagnetic at all but the lowest temperatures."]}, "run_times": {"this_property": ["HSE06 single point with band energies, 2 runs (10 atoms, 18 k-points, bands at 3 k-points, spin-polarised): 2.9 to 5.6 min each on 16 vCPUs (Intel Xeon).", "PBEsol+U single point, 6 runs (10 atoms, 9 k-points, spin-polarised): 10 s to 2.5 min each on 4 vCPUs (Intel Xeon), summing to 8.6 min.", "PBEsol+U search for the lowest filling of the orbitals (10 atoms, 9 k-points, spin-polarised, light settings): 88 s on 4 vCPUs (Intel Xeon).", "Together these used 2.9 vCPU-hours."]}}